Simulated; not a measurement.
{"material": "amorphous SiO₂/largely crystalline HfO₂ with an oxide layer of 75% Sn and 25% C", "family": "dipole layers between amorphous silica and largely crystalline hafnia", "design": {"dopant": "C", "codopant": "Sn", "share": 75}, "added_cations_1e14_per_cm2": {"C": 1.81, "Sn": 5.44}, "method": "Learned potentials made this structure. NEP89 quenched the two films, and PET-MAD relaxed them, and then, with every mass set to 25 u, melted the middle of the stack at 5000 K, held it at 3200 K for 4.5 ps, cooled it to 1400 K in 9 ps and then to 100 K, and relaxed it. r²SCAN at 500 eV (PAW, Γ point, dipole correction) then relaxed it for up to 12 steps, towards 0.12 eV/Å. Atoms tagged 0 stayed where the potentials put them, and those tagged 2 moved as one body. The undoped stacks' and crystalline oxides' values were calculated beforehand in the DFT code, with the same PAW files. A threshold shift is the vacuum step of a blank, which is the same stack with a layer of HfO₂, less this stack's. In trials with C alone, no chain of bonds joined the silica to the hafnia in 12 of 16 cells. The shift of such a cell is that of two separate faces with the oxide between them, and not of a bonded gate stack. About half of the carbon was free CO₂.", "check_against_measurements": "This method missed its check: for six elements, differences between mean shifts were 0.32 V off, where 0.25 was allowed and predicting no change gives 0.44. That supports a large change's direction, and not its size. The other quantities are unchecked. No measured shift was compared for C. No measured shift was compared for Sn.", "limits": "There is no silicon channel, gate metal or fixed charge, and the layer was put at the interface by hand. The potentials have no explicit long-range electrostatics. PET-MAD's energies favour large dipoles more than r²SCAN's do, so it probably exaggerates differences between layers. The slab's free faces can set its gap. The melt's height is fixed by an assumed volume for each oxide, which the added thickness mostly repeats.", "note": "This is one small glass. Its step scatters from glass to glass by 0.6 to 1.2 V, depending on the layer, so only the mean of many is a prediction. A state's shares are as the DFT code divides it among the atoms, and another division would give other shares.", "zero_of_the_shifts": "The blank only adds HfO₂ to HfO₂, which should shift nothing, yet its vacuum step lies 0.26 ± 0.05 V from that of the stack with no layer, for an unknown cause. So the zero of these shifts is unsure by about that much, and those from the blank were mostly more negative than the measured ones. This layer's mean shift is negative from the blank and positive from the stack with no layer, so the calculation doesn't show which way it moves a threshold.", "threshold_shift_of_all_cells_V": {"mean": -0.036, "standard_error": 0.083, "cells": 109, "mean_from_the_stack_with_no_layer": 0.243}, "r2SCAN": {"vacuum_step_hafnia_less_silica_eV": -1.782, "slab_gap_eV": 3.325, "highest_filled_state_shares": {"O": 0.96, "Si": 0.0, "Hf": 0.03, "Sn": 0.01, "C": 0.0}, "lowest_empty_state_shares": {"O": 0.58, "Si": 0.06, "Hf": 0.01, "Sn": 0.36, "C": 0.0}, "threshold_shift_V": 0.814, "largest_force_left_eV_per_angstrom": 0.098, "dopants": {"C": {"effective_coordination_number": 2.4, "oxygen_bond_angstrom": 1.219, "share_of_its_oxygens_on_Si": 0.0, "share_of_its_oxygens_on_Hf": 0.4}, "Sn": {"effective_coordination_number": 5.06, "oxygen_bond_angstrom": 2.026, "share_of_its_oxygens_on_Si": 0.26, "share_of_its_oxygens_on_Hf": 0.68}}, "Si_O_Si_bridges": 40, "oxygens_on_one_Si": 16, "O_O_bonds": 0}, "structure_from_the_learned_potentials": {"cell_angstrom": [10.5, 10.5, 30.0], "elements": "O O O Si O O Si O O Si Si Si O O Si Si O Si O Si O Si Si Si O O Si O Si O O O Si Si O O Si O O Si O O Si O O O O O O O O O O Si O Si Si O O Si O O O O O O O O Si O O O O Hf Hf O O O O O O O O Hf Hf O O Hf O O O Hf O O O O Hf Hf O O O O Hf O Hf O O O Hf O Hf Hf O O O O O Hf Hf Hf O O O Hf Hf O O Hf O Hf O O O Hf O Hf O O O O Hf O Hf O O Sn O C Sn Sn Sn O O C Sn O O Sn O O O O O O O O O O", "tags": "011011110011110001000010000011011101011110111101000011001110011110001010212112212221211212111111112222111222212212111221122122111222221121122211111111111111111111111111", "positions_angstrom": [[9.99, 1.163, 5.552], [7.221, 1.189, 11.13], [4.691, 9.799, 13.554], [6.334, 0.602, 7.342], [10.162, 8.103, 9.5], [9.737, 7.528, 12.126], [8.269, 2.394, 10.967], [0.427, 9.712, 11.268], [8.33, 4.993, 8.045], [7.31, 4.896, 9.309], [0.345, 1.976, 9.492], [3.595, 7.75, 9.392], [8.219, 9.294, 10.772], [0.878, 3.274, 10.295], [10.016, 8.405, 7.933], [2.273, 7.023, 7.162], [2.165, 5.665, 6.264], [0.524, 7.128, 13.087], [5.89, 4.426, 8.628], [10.462, 2.546, 6.341], [2.137, 4.033, 8.334], [7.879, 7.685, 6.119], [4.148, 2.965, 11.947], [8.198, 4.75, 6.428], [9.816, 9.944, 7.432], [5.176, 10.099, 6.79], [4.969, 8.501, 7.012], [7.59, 0.715, 6.324], [2.555, 0.912, 17.364], [7.254, 5.847, 10.614], [8.616, 7.689, 7.557], [3.292, 4.449, 15.727], [2.984, 6.498, 11.792], [9.713, 8.673, 10.947], [2.608, 6.528, 8.687], [7.797, 3.442, 9.869], [9.007, 10.452, 6.107], [1.806, 7.548, 12.168], [3.564, 3.109, 10.417], [6.995, 10.291, 10.353], [2.972, 10.307, 11.619], [3.49, 7.952, 6.568], [7.371, 5.445, 15.471], [0.617, 3.314, 15.152], [9.56, 1.6, 10.395], [1.123, 1.668, 17.528], [8.546, 9.016, 5.355], [8.512, 6.389, 16.064], [6.987, 0.029, 8.707], [0.841, 7.789, 7.212], [8.214, 6.169, 5.585], [1.482, 3.083, 5.981], [4.068, 7.226, 10.837], [4.52, 10.433, 12.072], [6.249, 7.796, 6.274], [5.566, 3.624, 7.23], [2.281, 3.997, 9.958], [0.445, 7.879, 14.507], [1.473, 0.815, 9.567], [2.477, 4.132, 6.749], [10.492, 2.224, 7.924], [8.299, 3.28, 12.35], [5.562, 9.799, 10.966], [2.53, 8.973, 9.496], [5.323, 4.041, 12.166], [5.664, 2.043, 7.542], [4.088, 3.887, 6.601], [4.992, 8.235, 8.601], [1.837, 10.05, 10.516], [6.736, 4.058, 6.181], [2.311, 5.302, 10.914], [9.41, 3.754, 5.998], [3.571, 0.458, 22.631], [6.312, 2.128, 19.201], [2.158, 5.714, 23.116], [7.196, 0.2, 14.737], [7.544, 3.98, 19.085], [8.779, 2.216, 24.595], [8.781, 9.212, 24.597], [0.684, 5.528, 13.464], [1.043, 0.465, 22.83], [6.294, 3.966, 22.831], [0.721, 9.215, 24.642], [10.123, 7.583, 16.256], [10.075, 0.464, 24.223], [0.028, 4.351, 19.648], [8.652, 9.183, 15.559], [2.159, 9.214, 23.116], [3.642, 2.098, 17.509], [8.78, 5.716, 24.598], [8.964, 0.906, 15.826], [8.819, 3.863, 20.532], [2.439, 4.127, 18.893], [5.109, 0.488, 18.935], [7.93, 5.77, 20.893], [5.043, 4.041, 18.69], [1.141, 8.951, 19.263], [4.711, 3.522, 16.678], [8.822, 7.459, 22.638], [3.529, 9.212, 24.589], [8.823, 0.46, 22.64], [0.721, 2.215, 24.644], [1.096, 2.598, 19.29], [2.305, 2.191, 20.846], [8.795, 7.644, 20.515], [6.295, 0.467, 22.83], [3.57, 3.962, 22.633], [1.042, 3.964, 22.828], [4.822, 7.464, 24.217], [6.544, 2.42, 17.236], [7.411, 9.215, 23.123], [2.157, 2.215, 23.115], [4.834, 2.271, 20.655], [5.969, 2.215, 24.644], [2.44, 9.208, 21.0], [5.284, 2.063, 15.16], [7.548, 2.165, 20.981], [4.822, 0.463, 24.216], [10.075, 3.964, 24.222], [3.804, 0.367, 20.484], [5.769, 9.476, 16.741], [1.044, 7.464, 22.83], [6.296, 7.466, 22.832], [3.815, 4.05, 20.454], [4.822, 3.964, 24.217], [5.969, 5.714, 24.645], [10.069, 9.479, 20.401], [4.867, 0.008, 15.368], [0.671, 6.14, 17.135], [7.409, 2.216, 23.122], [3.528, 2.212, 24.586], [3.53, 5.716, 24.587], [0.722, 5.713, 24.642], [10.075, 7.464, 24.222], [7.61, 7.596, 18.881], [3.893, 7.426, 20.47], [3.572, 7.46, 22.631], [0.079, 7.135, 19.836], [7.612, 9.236, 21.07], [8.82, 3.963, 22.64], [7.41, 5.715, 23.124], [5.969, 9.217, 24.644], [6.354, 5.754, 18.884], [2.469, 5.702, 20.951], [7.924, 3.938, 15.035], [7.06, 4.855, 12.364], [7.574, 0.365, 18.927], [8.322, 10.345, 15.394], [2.396, 4.686, 14.03], [1.312, 5.813, 18.969], [8.722, 0.41, 20.556], [6.893, 5.956, 13.971], [2.995, 0.032, 16.104], [10.479, 3.429, 16.116], [7.342, 2.152, 15.46], [2.523, 7.458, 18.967], [2.474, 0.086, 18.838], [6.163, 9.205, 18.684], [6.212, 5.242, 16.659], [2.909, 3.118, 12.995], [3.61, 5.988, 13.172], [9.815, 3.539, 17.054], [4.963, 9.158, 20.547], [9.925, 1.991, 20.207], [4.795, 1.516, 12.164], [5.096, 5.672, 20.587], [0.253, 8.957, 17.548], [5.128, 7.374, 18.731]]}, "structure_after_r2SCAN": {"cell_angstrom": [10.5, 10.5, 30.0], "elements": "O O O Si O O Si O O Si Si Si O O Si Si O Si O Si O Si Si Si O O Si O Si O O O Si Si O O Si O O Si O O Si O O O O O O O O O O Si O Si Si O O Si O O O O O O O O Si O O O O Hf Hf O O O O O O O O Hf Hf O O Hf O O O Hf O O O O Hf Hf O O O O Hf O Hf O O O Hf O Hf Hf O O O O O Hf Hf Hf O O O Hf Hf O O Hf O Hf O O O Hf O Hf O O O O Hf O Hf O O Sn O C Sn Sn Sn O O C Sn O O Sn O O O O O O O O O O", "tags": "011011110011110001000010000011011101011110111101000011001110011110001010212112212221211212111111112222111222212212111221122122111222221121122211111111111111111111111111", "positions_angstrom": [[9.99, 1.163, 5.552], [7.152, 1.146, 11.106], [4.81, 9.723, 13.436], [6.334, 0.602, 7.342], [10.156, 8.111, 9.494], [9.708, 7.478, 12.062], [8.194, 2.343, 11.051], [0.386, 9.687, 11.29], [8.33, 4.993, 8.045], [7.31, 4.896, 9.309], [0.297, 1.964, 9.502], [3.596, 7.753, 9.377], [8.176, 9.268, 10.767], [0.862, 3.255, 10.292], [10.016, 8.405, 7.933], [2.273, 7.023, 7.162], [2.165, 5.665, 6.264], [0.562, 7.138, 12.938], [5.89, 4.426, 8.628], [10.462, 2.546, 6.341], [2.137, 4.033, 8.334], [7.879, 7.685, 6.119], [4.129, 2.912, 11.887], [8.198, 4.75, 6.428], [9.816, 9.944, 7.432], [5.176, 10.099, 6.79], [4.969, 8.501, 7.012], [7.59, 0.715, 6.324], [2.896, 1.19, 17.04], [7.23, 5.929, 10.55], [8.616, 7.689, 7.557], [3.335, 4.558, 15.609], [3.032, 6.453, 11.71], [9.673, 8.659, 10.933], [2.608, 6.528, 8.687], [7.8, 3.533, 10.062], [9.007, 10.452, 6.107], [1.801, 7.48, 11.94], [3.53, 2.938, 10.36], [6.954, 10.247, 10.321], [2.928, 10.294, 11.632], [3.49, 7.952, 6.568], [7.534, 5.748, 15.233], [0.706, 3.303, 14.847], [9.505, 1.632, 10.434], [1.46, 1.933, 17.163], [8.546, 9.016, 5.355], [8.581, 6.817, 15.757], [6.987, 0.029, 8.707], [0.841, 7.789, 7.212], [8.214, 6.169, 5.585], [1.482, 3.083, 5.981], [4.124, 7.196, 10.788], [4.496, 10.39, 12.002], [6.249, 7.796, 6.274], [5.566, 3.624, 7.23], [2.295, 3.908, 9.936], [0.622, 8.035, 14.264], [1.392, 0.777, 9.58], [2.477, 4.132, 6.749], [10.492, 2.224, 7.924], [8.049, 3.134, 12.534], [5.49, 9.783, 10.853], [2.529, 8.974, 9.501], [5.274, 4.047, 11.981], [5.664, 2.043, 7.542], [4.088, 3.887, 6.601], [4.992, 8.235, 8.601], [1.796, 10.02, 10.524], [6.736, 4.058, 6.181], [2.426, 5.196, 10.887], [9.41, 3.754, 5.998], [3.853, 0.727, 22.246], [6.61, 2.368, 18.755], [2.44, 5.984, 22.73], [7.372, 0.486, 14.351], [7.852, 4.224, 18.672], [9.061, 2.486, 24.21], [9.063, 9.481, 24.211], [0.683, 5.57, 13.395], [1.325, 0.735, 22.445], [6.576, 4.236, 22.446], [1.003, 9.485, 24.257], [10.264, 7.895, 15.991], [10.357, 0.734, 23.837], [0.319, 4.624, 19.326], [8.913, 9.552, 15.176], [2.441, 9.484, 22.731], [3.99, 2.344, 17.316], [9.062, 5.986, 24.212], [9.153, 1.296, 15.324], [9.093, 4.122, 20.141], [2.714, 4.41, 18.52], [5.448, 0.679, 18.584], [8.18, 6.036, 20.482], [5.346, 4.283, 18.37], [1.425, 9.225, 18.899], [4.953, 3.782, 16.351], [9.104, 7.729, 22.253], [3.811, 9.482, 24.204], [9.105, 0.73, 22.254], [1.002, 2.485, 24.258], [1.384, 2.874, 18.916], [2.591, 2.479, 20.468], [9.089, 7.917, 20.141], [6.577, 0.737, 22.445], [3.852, 4.231, 22.247], [1.324, 4.234, 22.442], [5.104, 7.734, 23.832], [6.812, 2.625, 16.786], [7.693, 9.485, 22.738], [2.439, 2.485, 22.73], [5.129, 2.504, 20.251], [6.25, 2.484, 24.259], [2.724, 9.464, 20.626], [5.481, 2.432, 14.752], [7.836, 2.426, 20.584], [5.104, 0.733, 23.831], [10.357, 4.234, 23.836], [4.116, 0.616, 20.11], [6.079, 9.687, 16.399], [1.326, 7.734, 22.444], [6.578, 7.736, 22.447], [4.094, 4.279, 20.079], [5.104, 4.234, 23.831], [6.251, 5.984, 24.259], [10.355, 9.746, 20.051], [5.207, 0.238, 15.045], [0.784, 6.412, 16.836], [7.691, 2.485, 22.737], [3.81, 2.482, 24.201], [3.811, 5.986, 24.202], [1.004, 5.983, 24.257], [10.357, 7.733, 23.836], [7.941, 7.873, 18.486], [4.164, 7.685, 20.094], [3.854, 7.73, 22.246], [0.384, 7.414, 19.516], [7.896, 9.51, 20.676], [9.102, 4.233, 22.254], [7.692, 5.985, 22.739], [6.251, 9.486, 24.258], [6.633, 5.983, 18.588], [2.74, 5.974, 20.573], [8.267, 4.318, 14.9], [6.972, 4.908, 12.239], [7.908, 0.625, 18.519], [8.539, 10.696, 14.981], [2.382, 4.701, 13.94], [1.58, 6.084, 18.604], [9.015, 0.682, 20.165], [6.856, 6.092, 13.766], [3.35, 0.344, 15.776], [10.655, 3.493, 15.857], [7.537, 2.522, 14.883], [2.799, 7.72, 18.568], [2.783, 0.325, 18.479], [6.495, 9.437, 18.329], [6.382, 5.505, 16.399], [2.91, 3.119, 12.938], [3.61, 6.02, 13.132], [10.092, 3.702, 16.843], [5.245, 9.404, 20.216], [10.214, 2.26, 19.825], [4.781, 1.471, 12.176], [5.356, 5.92, 20.25], [0.484, 9.275, 17.221], [5.441, 7.63, 18.413]]}, "run_times": ["melt and quench of 2 cells with the learned potential PET-MAD, 64 runs (168 atoms): 2,251 to 5,944 s each on 4 vCPUs (AMD EPYC, Intel Xeon).", "r²SCAN relaxation, 119 runs (168 atoms): 182 to 920 s each on 16 vCPUs (AMD EPYC, Intel Xeon).", "HSE06 single point, 4 runs (168 atoms): 528 to 928 s each on 16 vCPUs (AMD EPYC, Intel Xeon)."]}